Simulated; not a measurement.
{"formula": "CaIn4Sn", "space_group": "Cmcm", "property": "orbital make-up of the electronic states", "method": {"name": "r²SCAN, with Löwdin's projections of the states", "program": "our DFT code", "known_error": "In our tests on 61 crystals, our DFT code and VASP agreed within 0.05 eV on a centre and 1 point on a share nine times in ten, but another choice of orbitals often changes a share by 10 to 60% of itself, and typically moves a centre by 0.1 eV, or by 0.3 for an early metal's d and 0.7 for a metal's p."}, "notes": ["Our DFT code projects the states on free atoms' orbitals, made orthogonal by Löwdin's method, and our own script averages over energy, so counts and shares are approximate.", "A shell's centre is the mean energy of the middle 80% of its filled states, over all its element's atoms, and its marks are the means around their 10% and 90% points. Its count includes its share of the bonds, so a formally empty shell has one too.", "Energies are from the Fermi level, and states are counted down to −17 eV. A shell may have gaps between its marks, so its centre is a mean and needn't be a level. Weight in a distant band can pull a mark far out, and the centre too.", "Densities of states are of both spins, and are converged to about 5%, except beside narrow peaks and in dips. Those at the Fermi level are averaged over about 0.1 eV, so beside a steep edge they take in its tail.", "The rest of the states lies in shells that aren't named, such as most elements' outer s, or in no orbital, as between the atoms. Most metals' empty p shells aren't projected on, so their neighbours' counts and shares take in part of that weight.", "The empty d shell of Ca is projected on for the shares, and not for the counts.", "The d shell of Ca is wide enough to take in part of the neighbours' states, so its weight at the Fermi level can be too high.", "These states are calculated without spin–orbit coupling, which would split In 5p and Sn 5p.", "The remaining notes are on the crystal's structure and ground state.", "r²SCAN puts grey tin, the reference for Sn, about 0.1 eV per atom too far below white tin, the metal (against the real difference in Mehl et al., arXiv:2010.07168). So a metal's formation energy can be about 0.1 eV too high for each Sn atom, as our fit to measured intermetallics also finds, with a wide scatter. That changes its energy above the hull only where elemental Sn is a competing phase."], "structure": {"cell": {"a": 6.44, "b": 18.159, "c": 5.405}, "sites": [["Ca", "4c", 0, 0.1227, 0.25], ["In", "8g", 0.2474, 0.4548, 0.25], ["In", "8g", 0.2528, 0.2866, 0.25], ["Sn", "4c", 0, 0.6094, 0.25]], "relaxed_in": "r²SCAN", "starting_structure": "a calculated one from the Alexandria database"}, "values": {"filled_shells": {"In 5s": {"electrons_per_atom": 1.3, "centre_eV": -5.13, "lower_mark_eV": -8.4, "upper_mark_eV": -1.4}, "In 5p": {"electrons_per_atom": 2.0, "centre_eV": -3.14, "lower_mark_eV": -7.7, "upper_mark_eV": -0.5}, "Sn 5s": {"electrons_per_atom": 1.6, "centre_eV": -6.52, "lower_mark_eV": -9.3, "upper_mark_eV": -1.9}, "Sn 5p": {"electrons_per_atom": 2.5, "centre_eV": -2.72, "lower_mark_eV": -6.8, "upper_mark_eV": -0.5}}, "states_at_the_fermi_level_per_eV_per_atom": 0.46, "mean_states_per_eV_per_atom_in_ranges_from_the_fermi_level": {"−1.5 to 0 eV": 0.45, "−0.3 to 0 eV": 0.47, "0 to 0.3 eV": 0.46, "0 to 1.5 eV": 0.47}, "shares_at_the_fermi_level_percent": {"In 5p": 53, "Sn 5p": 16, "In 5s": 13, "Ca 3d": 12, "Sn 5s": 3, "the rest": 4}, "states_at_the_fermi_level_per_eV_per_atom_of_its_element": {"Ca 3d": 0.34, "In 5s": 0.09, "In 5p": 0.36, "Sn 5s": 0.075, "Sn 5p": 0.43}}, "ground_state": {"method": "r²SCAN", "program": "our DFT code", "energy_above_hull_meV_per_atom": 64, "magnetic_order": "none"}, "notes_on_the_results": {"notes": ["Within 1.5 eV of the Fermi level the density of states, per eV and atom and averaged over about 0.1 eV, is highest (0.50) at −0.80 eV. Within 1.5 eV of the Fermi level it is lowest (0.38) at −1.10 eV."]}, "run_times": {"this_property": ["Our DFT code, r²SCAN single point with density of states, 2 runs (12 atoms, 252 k-points, 1,452-point k-mesh for the density of states): 40 to 58 s each on 16 vCPUs (AMD EPYC).", "Of these, the runs added for the analysis of the shells (methods run: r²SCAN) used 11 vCPU-minutes.", "Of these, the runs added for the analysis of the Fermi level (methods run: r²SCAN) used 15 vCPU-minutes.", "A calculation may also rest on runs that weren't added for it."]}}